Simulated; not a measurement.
{"formula": "Tl3OBr", "space_group": "P6_3/mmc", "property": "band gap", "method": {"name": "HSE06, without phonons or spin–orbit coupling, but for the values that name the coupling", "program": "dft", "known_error": "In our tests on ten halides of Tl or Pb, HSE06 without spin–orbit coupling missed the measured gap by 0.3 eV on average, either way."}, "notes": ["The change that spin–orbit coupling makes to the gap is from HSE06 made self-consistent with it.", "In our tests on five halides of Tl or Pb, HSE06's gap with the coupling was 0.4 to 1.0 eV narrower than the measured one."], "structure": {"cell": {"a": 6.972, "c": 6.297}, "sites": [["Tl", "6h", 0.8357, 0.6714, 0.25], ["O", "2a", 0, 0, 0], ["Br", "2c", "1/3", "2/3", 0.25]], "relaxed_in": "r²SCAN+rVV10", "starting_structure": "a calculated one, made by putting other elements into a structure from the Materials Project or the Crystallography Open Database and relaxing it with the learned potential PET-OMat"}, "values": {"band_gap_eV": 1.84, "gap_type": "direct", "valence_top_at": "M", "conduction_bottom_at": "M", "least_direct_gap_eV": 1.84, "band_gap_with_spin_orbit_eV": 1.64, "least_direct_gap_with_spin_orbit_eV": 1.64}, "ground_state": {"method": "r²SCAN+rVV10", "program": "dft", "energy_above_hull_meV_per_atom": 10, "band_gap_eV": 1.51, "band_gap_with_spin_orbit_eV": 1.3, "magnetic_order": "none"}, "run_times": {"this_property": ["HSE06 single point with band energies, 2 runs (10 atoms, bands at 1 k-point): 9 s (4×4×4 k-mesh) and 14 s (3×3×3 k-mesh) on 16 vCPUs.", "HSE06+SOC single point with band energies (10 atoms, 3×3×3 k-mesh, bands at 1 k-point): 2.1 min on 16 vCPUs (Intel Xeon).", "Together these used 39 vCPU-minutes."]}}